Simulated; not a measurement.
{"formula": "Ta4FeP", "space_group": "P4/mcc", "property": "Raman spectrum", "method": {"name": "harmonic modes at Γ, from force constants by displacements in r²SCAN", "program": "The DFT code, with our own scripts for the modes and their symmetries", "known_error": "In our tests on 8 metals, half of 23 measured Raman lines were met within 2.1%, but three were 13 to 15% off."}, "notes": ["Only a few kinds of bond are examined in naming a mode's motion, so it may also stretch others.", "The lines' areas aren't calculated.", "Scattering by magnons is left out.", "The k-points can move a metal's low modes far: in our tests a denser mesh raised one by half in one metal, and made a large imaginary one real in another.", "The values leave out spin–orbit coupling.", "The remaining notes are on the crystal's structure and ground state.", "A real form can lie above another if it is made at high pressure or temperature. DFT can also misrank two forms, as r²SCAN puts rutile above anatase, and hcp Co above bcc.", "r²SCAN puts the magnetic metals Cr, Fe and Co too low in energy beside many of their compounds, so one that has been made can seem unstable, most of all where that element is among its competing phases.", "r²SCAN can give a metal moments that are too large, or that the real one lacks, and can choose the wrong order."], "caution": "Some of these results are doubtful; see the notes after them.", "values": {"lines_allowed_by_symmetry": 10, "strongest_line_cm-1": null, "strongest_line_percent_of_area": null, "strongest_line_efficiency_1e-9_per_cm_per_sr": null, "total_efficiency_1e-9_per_cm_per_sr": null, "lines": [{"frequency_cm-1": 77, "symmetry": "Eg", "kinetic_energy_and_motion": "Ta 98%"}, {"frequency_cm-1": 121, "symmetry": "B2g", "kinetic_energy_and_motion": "Ta 100%"}, {"frequency_cm-1": 138, "symmetry": "B1g", "kinetic_energy_and_motion": "Ta 100%"}, {"frequency_cm-1": 139, "symmetry": "Eg", "kinetic_energy_and_motion": "Ta 97%"}, {"frequency_cm-1": 150, "symmetry": "A1g", "kinetic_energy_and_motion": "Ta 100%"}, {"frequency_cm-1": 166, "symmetry": "B1g", "kinetic_energy_and_motion": "Ta 100%"}, {"frequency_cm-1": 173, "symmetry": "B2g", "kinetic_energy_and_motion": "Ta 100%"}, {"frequency_cm-1": 184, "symmetry": "A1g", "kinetic_energy_and_motion": "Ta 100%"}, {"frequency_cm-1": 216, "symmetry": "Eg", "kinetic_energy_and_motion": "Fe 99%"}, {"frequency_cm-1": 338, "symmetry": "Eg", "kinetic_energy_and_motion": "P 97%; stretches Ta–P"}], "optical_modes_by_where_symmetry_allows_them": {"Raman": "2A1g + 2B1g + 2B2g + 4Eg", "infrared": "2A2u + 5Eu", "neither Raman nor infrared": "A1u + 4A2g + B1u + B2u"}}, "structure": {"cell": {"a": 6.153, "c": 4.949}, "sites": [["Ta", "8m", 0.159, 0.3335, 0], ["Fe", "2a", 0, 0, 0.25], ["P", "2c", 0.5, 0.5, 0.25]], "relaxed_in": "r²SCAN", "starting_structure": "a calculated one from the Materials Project"}, "ground_state": {"method": "r²SCAN", "program": "dft", "energy_above_hull_meV_per_atom": 148, "magnetic_order": "antiferromagnetic", "kind_of_order_is_decided_in_this_method": false}, "notes_on_the_results": {"notes": ["In r²SCAN the crystal has no gap, so any laser would be in resonance.", "A separate calculation of its harmonic spectrum, by frozen waves, found no imaginary mode at its own wavevectors.", "The remaining notes are on the crystal's structure and ground state.", "The crystal lies 148 meV per atom above another structure of this formula, one from our own calculations in space group P4/nbm.", "The magnetic order is undecided, since the lowest states are too close to rank with confidence."]}, "run_times": {"this_property": ["r²SCAN finite-difference Γ-point phonons with their ground state (24 atoms, 250 k-points, spin-polarised): 40 min on 16 vCPUs (AMD EPYC)."]}}